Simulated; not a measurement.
{"formula": "Ti2WRh9", "space_group": "P4/mmm", "property": "orbital make-up of the electronic states", "method": {"name": "r²SCAN, with Löwdin's projections of the states", "program": "our DFT code", "known_error": "In our tests on 61 crystals, our DFT code and VASP agreed within 0.05 eV on a centre and 1 point on a share nine times in ten, but another choice of orbitals often changes a share by 10 to 60% of itself, and typically moves a centre by 0.1 eV, or by 0.3 for an early metal's d and 0.7 for a metal's p."}, "notes": ["Our DFT code projects the states on free atoms' orbitals, made orthogonal by Löwdin's method, and our own script averages over energy, so counts and shares are approximate.", "A shell's centre is the mean energy of the middle 80% of its filled states, over all its element's atoms, and its marks are the means around their 10% and 90% points. Its count includes its share of the bonds, so a formally empty shell has one too.", "Energies are from the Fermi level, and states are counted down to −12 eV, or −17 for Ti 3d and W 5d. A shell may have gaps between its marks, so its centre is a mean and needn't be a level. Weight in a distant band can pull a mark far out, and the centre too.", "Densities of states are of both spins, and are converged to about 5%, except beside narrow peaks and in dips. Those at the Fermi level are averaged over about 0.1 eV, so beside a steep edge they take in its tail.", "The rest of the states lies in shells that aren't named, such as most elements' outer s, or in no orbital, as between the atoms. Most metals' empty p shells aren't projected on, so their neighbours' counts and shares take in part of that weight.", "These states are calculated without spin–orbit coupling, which would split W 5d."], "structure": {"cell": {"a": 3.825, "c": 11.475}, "sites": [["Ti", "2g", 0, 0, 0.3377], ["W", "1a", 0, 0, 0], ["Rh", "1c", 0.5, 0.5, 0], ["Rh", "2e", 0, 0.5, 0.5], ["Rh", "2h", 0.5, 0.5, 0.3323], ["Rh", "4i", 0, 0.5, 0.1638]], "relaxed_in": "r²SCAN", "starting_structure": "a calculated one from the Alexandria database"}, "values": {"filled_shells": {"Ti 3d": {"electrons_per_atom": 2.7, "centre_eV": -2.41, "lower_mark_eV": -4.9, "upper_mark_eV": -0.5}, "W 5d": {"electrons_per_atom": 4.7, "centre_eV": -3.6, "lower_mark_eV": -5.8, "upper_mark_eV": -0.9}, "Rh 4d": {"electrons_per_atom": 8.2, "centre_eV": -3.01, "lower_mark_eV": -5.2, "upper_mark_eV": -0.9}}, "states_at_the_fermi_level_per_eV_per_atom": 0.53, "mean_states_per_eV_per_atom_in_ranges_from_the_fermi_level": {"−1.5 to 0 eV": 1.13, "−0.3 to 0 eV": 0.65, "0 to 0.3 eV": 0.5, "0 to 1.5 eV": 0.71}, "shares_at_the_fermi_level_percent": {"Rh 4d": 70, "Ti 3d": 11, "W 5d": 5, "the rest": 14}, "states_at_the_fermi_level_per_eV_per_atom_of_its_element": {"Ti 3d": 0.34, "W 5d": 0.33, "Rh 4d": 0.5}}, "ground_state": {"method": "r²SCAN", "program": "our DFT code", "energy_above_hull_meV_per_atom": 0, "magnetic_order": "none"}, "notes_on_the_results": {"notes": ["Within 1.5 eV of the Fermi level the density of states, per eV and atom and averaged over about 0.1 eV, is highest (1.72) at −1.35 eV. Within 1.5 eV of the Fermi level it is lowest (0.48) at +0.25 eV."]}, "run_times": {"this_property": ["Our DFT code, r²SCAN single point with density of states (12 atoms, 243 k-points, 1,734-point k-mesh for the density of states): 42 s on 16 vCPUs (Intel Xeon)."]}}